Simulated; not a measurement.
{"formula": "SiC", "crystal": "3C-SiC", "space_group": "F-43m", "property": "how much a point defect lowers the lattice thermal conductivity", "of": {"defect": "Pt on Si's site", "site": "4a (0, 0, 0)", "charge": 1, "unpaired_electrons": 1, "guest's_distance_from_that_site_in_r²SCAN_Å": 0.02, "masses_amu": {"Pt": 195.1, "Si": 28.1}, "1e20_per_cm3_as_percent_of_the_atoms": 0.1}, "series": ["Defects on Si's site in 3C-SiC, at a charge of +1, as scatterers of heat", "Pt on Si's site in 3C-SiC, at each charge, as a scatterer of heat", "Pt on Si's site in different crystals, at a charge of +1, as a scatterer of heat"], "method": {"programs": "VASP 6.6.1 for the forces, phono3py 4.13 for three-phonon scattering and the Boltzmann equation, FourPhonon 1.3 for four-phonon scattering, and our own scripts for the sum over the three lowest branches, isotope scattering (by Tamura's formula), relaxations, force constants and T-matrix", "steps": ["The defect's spin and starting structure were taken from a separate search of ours in VASP, among several structures. By that search's energies in r²SCAN, set against HSE06's band edges, this is its stable charge for Fermi levels from 0.9 to 1.4 eV above the valence-band top, in a gap of 2.23 eV.", "It was relaxed in r²SCAN in supercells of 64 and 216 sites, and from r²SCAN's structure in HSE06 and in PBEsol in 64, each at that method's own lattice constants, in a uniform background charge, with its spin held. Since one k-point can distort a defect in the small supercell, r²SCAN relaxed it there with 4 symmetric ones, and the force that one alone then leaves was taken out of the other two methods' relaxations. Its distances and stretching constants are given for the large supercell in r²SCAN, and for the small one in the other two. ", "In each of those, force constants were calculated for the guest and its first neighbours, and for any far-moved or spin-bearing atoms and their neighbours, by moves of ±0.02 Å, with symmetry used for equivalent atoms. In r²SCAN's small supercell that was done for the nearest 17 atoms, out to about the second neighbours, and every method takes the outer ones' part from there. HSE06 and PBEsol take the change from the small supercell to the large one from r²SCAN. Further out, to about 8 Å, the change in the force constants comes from the defect's strain and the pure crystal's third-order constants.", "Each phonon's rate of scattering is the T-matrix's, which holds to all orders for one defect in an endless crystal (after Mingo and others, 2010). It's averaged over the defect's orientations, multiplied by the concentration, and added to the phonon's other rates. A rate that is given for a frequency is a weighted mean over the phonons within about 12% of it, each scaled to it as the fourth power (or within about 20% and as the square, for the pure crystal's). So near a sharp resonance it can be far from the rate at that very frequency. Mass and bonds interfere, so their separate parts don't add up to the whole. A resonance here is a frequency at which one scattering channel's phase shift rises through an odd multiple of π/2, where that channel scatters as strongly as it can. It may be sharp or very broad, and is counted only if the shift goes on by at least 0.1π before it falls back. The shifts are found with the crystal's spectrum smoothed over about 0.2% of its highest frequency, so a resonance that needs a sharper feature of that spectrum, such as a flat band's edge, isn't counted. In 200 tests on coarser grids of frequencies and wavevectors, 96% gave the same result within 3%. In the others the lowest resonance moved by up to 60%, or was found on only one grid.", "The pure crystal was relaxed in each method, at 0 K and with no thermal expansion. HSE06's was relaxed in r²SCAN with the hybrid's change in the forces and stress added, as found in a supercell of 64 atoms.", "Its harmonic force constants come from moving each atom by ±0.02 Å, in r²SCAN in a supercell of 216 atoms. HSE06's and PBEsol's are those, plus the method's own difference from r²SCAN in 64 atoms. Each supercell has one k-point, away from Γ, and a cutoff of 420 eV. The dipoles' long-range part has VASP's Born charges in PBEsol, and the electronic permittivity in r²SCAN from our DFT code. It's multiplied by 1.02 in HSE06 and 0.92 in PBEsol, as fitted to their distant force constants.", "Its third- and fourth-order constants were fitted to the forces in small, randomly shaken supercells, in r²SCAN and in PBEsol. HSE06 has no fit of its own. It takes r²SCAN's, with the third order multiplied by 1.02, the ratio of the two methods' cubic forces in one shaken supercell.", "The conductivity is the lattice's alone, with three-phonon, four-phonon and natural isotope scattering, and is a mean over directions unless one is named. Relaxation times were summed over a mesh of 29,791 wavevectors, except in the three lowest branches, which our own script summed over 6,000 distinct ones that crowd towards Γ. There the three- and four-phonon rates are interpolated, with the three-phonon ones near Γ calculated on meshes two and four times as fine. For longer waves than were calculated, both are taken to fall as the square of the frequency. What the full solution of the Boltzmann equation adds to the relaxation times' result was taken from a mesh of 9,261 wavevectors, and the tunnelling between branches was added."], "known_error": "This method missed our pass mark against measurements at 300 K. For 11 impurities that give few free carriers, r²SCAN's added thermal resistivity is typically off by a factor of 1.6, either way, where the mark was 1.5. The worst three are off by 2.5 to 3, and the conductivity itself typically by 22%. Of 21 pairs of their samples that differ clearly, 15 are in the right order. A twelfth impurity gave no result. It's much worse for dopants that give free carriers. For five in Si, 3C-SiC and GaN, the measured added resistivity is typically four times r²SCAN's, and can be far more, probably because the carriers' own scattering is left out. So these values aren't those of a crystal with that many free carriers. The change in the force constants is cut off beyond the nearest atoms, in every method alike. Against r²SCAN's own forces for a frozen sound wave, on ten dopants, that put the bonds' part of the scattering off by about 10% in the middle of the acoustic band, and by a typical factor of 1.5 (2.7 at worst) at the lowest frequencies tested, either way. Against published calculations of 12 defects, r²SCAN's added resistivity is within 40% for nine. For three shallow dopants it's about two to four times smaller than theirs, which we haven't explained."}, "results": {"r²SCAN": {"mean_conductivity_at_300_K_without_free_carriers_W_per_m_K": {"pure": 477, "1e17 per cm³": 453, "1e18 per cm³": 377, "1e19 per cm³": 234, "1e20 per cm³": 82.3, "1e21 per cm³": 15.2}, "defects_per_cm3_that_lower_it_by": {"a tenth": 2.8e+17, "half": 9.4e+18}, "with_1e20_defects_per_cm3": {"fall_at_300_K_percent": 83, "added_thermal_resistivity_at_300_K_m_K_per_kW": 10, "conductivity_at_300_K_with_part_of_the_scattering_W_per_m_K": {"the change of mass alone": 154, "the change of the bonds alone": 96.0}, "other_conductivities_W_per_m_K": {"at 200 K": {"pure": 921, "with_defects": 85.2}, "at 400 K": {"pure": 317, "with_defects": 75.1}, "at 600 K": {"pure": 190, "with_defects": 61.8}, "with boundaries that limit free paths to 20 nm, at 300 K": {"pure": 37.9, "with_defects": 27.2}, "with boundaries that limit free paths to 100 nm, at 300 K": {"pure": 115, "with_defects": 52.2}, "with boundaries that limit free paths to 1000 nm, at 300 K": {"pure": 282, "with_defects": 69.4}}, "below_which_half_of_the_heat_is_carried_by_relaxation_times_at_300_K": {"frequency_THz": {"pure": 5.7}, "free_path_nm": {"pure": 470}}, "mean_scattering_rates_of_phonons_at_300_K_per_ns": {"2 THz": {"by_the_defects": 1200, "by_their_mass_alone": 3.8, "by_their_bonds_alone": 340, "in_the_pure_crystal": 1.9}, "3 THz": {"by_the_defects": 680, "by_their_mass_alone": 51, "by_their_bonds_alone": 950, "in_the_pure_crystal": 9.2}, "4 THz": {"by_the_defects": 630, "by_their_mass_alone": 770, "by_their_bonds_alone": 310, "in_the_pure_crystal": 8.1}, "6 THz": {"by_the_defects": 250, "by_their_mass_alone": 130, "by_their_bonds_alone": 160, "in_the_pure_crystal": 25}, "8 THz": {"by_the_defects": 140, "by_their_mass_alone": 64, "by_their_bonds_alone": 150, "in_the_pure_crystal": 28}, "12 THz": {"by_the_defects": 100, "by_their_mass_alone": 63, "by_their_bonds_alone": 76, "in_the_pure_crystal": 100}}}, "lowest_resonance": {"frequency_THz": 2.2}, "the_guest's_neighbours": [{"to": "3 C", "distance_Å": 2.03, "stretching_constant_eV_per_Å2": 9.3}, {"to": "1 C", "distance_Å": 2.05, "stretching_constant_eV_per_Å2": 7.2}], "Si's_neighbours_in_the_pure_crystal": [{"to": "4 C", "distance_Å": 1.89, "stretching_constant_eV_per_Å2": 10.0}], "principal_stiffnesses_against_moving_that_atom_alone_eV_per_Å2": {"Pt": [14.2, 19.9, 19.9], "Si in the pure crystal": [26.3, 26.3, 26.3]}}, "HSE06": {"no_result": "Set in the endless crystal, the defect's force constants in HSE06 leave one distortion unstable, though the supercell showed no clear instability. So it lies too near an instability for harmonic scattering rates."}, "PBEsol": {"no_result": "Set in the endless crystal, the defect's force constants in PBEsol leave one distortion unstable, though the supercell showed no clear instability. So it lies too near an instability for harmonic scattering rates."}}, "agreement": "Fewer than two methods gave a result, so there's nothing to compare.", "structure": {"host": {"cell_in_Å": {"r²SCAN": {"a": 4.354}, "HSE06": {"a": 4.344}, "PBEsol": {"a": 4.358}}, "sites_in_r²SCAN": [["Si", "4a", 0.0, 0.0, 0.0], ["C", "4c", 0.25, 0.25, 0.25]], "starting_structure": "a measured one from the Crystallography Open Database"}, "the_guest's_place_in_r²SCAN_as_fractions_of_the_cell": [0.998, 0.998, 0.002], "nearby_atoms_in_r²SCAN_in_Å_from_the_guest_with_x_along_a_and_y_in_the_plane_of_a_and_b": [["Pt", 0.0, 0.0, 0.0], ["C", 1.19, 1.19, 1.14], ["C", -1.14, 1.19, -1.19], ["C", 1.19, -1.14, -1.19], ["C", -1.19, -1.19, 1.19], ["Si", -2.2, -2.2, -0.01], ["Si", 0.01, -2.2, 2.2], ["Si", -2.2, 0.01, 2.2], ["Si", -2.19, -0.01, -2.21], ["Si", 2.21, -0.01, 2.19], ["Si", 2.21, -2.19, 0.01], ["Si", -0.01, -2.19, -2.21], ["Si", -2.19, 2.21, 0.01], ["Si", -0.01, 2.21, 2.19], ["Si", 2.22, 2.22, -0.04], ["Si", 0.04, 2.22, -2.22], ["Si", 2.22, 0.04, -2.22]]}, "notes": {"on all the methods": ["These values are for this defect alone, spread at random, with no clusters or precipitates. The higher concentrations may be far more than the crystal can dissolve.", "A charged defect comes with free carriers or with other defects that balance its charge, and their own scattering is left out, as is any heat that carriers conduct. For a shallow dopant, the free carriers can scatter more than the dopant does.", "The charge's pull on the ions is included only within the supercell. In 16 tests in r²SCAN, carrying it on to 11 Å by Coulomb's law typically raised the added resistivity by about 10% (from −4 to +21%), so it's probably a little low here, unless other charges screen that pull. The rates at the lowest frequencies typically rose by half, and at most nearly threefold, while some others fell. In 56 more tests it moved the lowest resonance by over 10% in about a tenth, and at most by a factor of two.", "Scattering by the defect's spin, or by its hopping between equivalent distortions, is left out.", "Spin–orbit coupling is left out.", "In r²SCAN, the added resistivity at 1e20 per cm³ changes by 8% without the finest mesh of wavevectors, by relaxation times, and by 5.7% if the second neighbours' own force constants come from the strain alone.", "The pure crystal's own force constants and scattering rates were calculated once beforehand, in 93 core-hours, which the runs below leave out.", "VASP prints its BRMIX warning once in a charged cell's first, rough run, since that starts from neutral atoms' density. That one is harmless."], "on r²SCAN": ["Its highest filled level lies only 0.35 eV below the lowest empty one of that spin. The force constants are sensitive to that gap, and phonons may also scatter by exciting the electrons, which is left out."]}, "run_times": ["r²SCAN relaxation in VASP, 2 runs (64 to 216 atoms): 594 to 1,072 s each on 32 vCPUs (Intel Xeon).", "r²SCAN relaxation in VASP (64 atoms): 74 s on 16 vCPUs (Intel Xeon).", "r²SCAN force constants in VASP (64 atoms): 1,911 s on 16 vCPUs (AMD EPYC).", "the change in the force constants, and the supercell's stability, 4 runs: 1 to 3 s each on 4 vCPUs (AMD EPYC, Intel Xeon).", "r²SCAN force constants in VASP, 4 runs (216 atoms): 1,519 to 2,242 s each on 32 vCPUs (AMD EPYC, Intel Xeon).", "the T-matrix, and the Boltzmann equation in phono3py: 302 s on 16 vCPUs (Intel Xeon).", "the scattering's phase shifts, for any resonances: 68 s on 16 vCPUs (AMD EPYC).", "HSE06 relaxation in VASP (64 atoms): 363 s on 16 vCPUs (Intel Xeon).", "HSE06 single point, with the orbitals' phases, in VASP (64 atoms): 241 s on 16 vCPUs (Intel Xeon).", "HSE06 force constants in VASP, 2 runs (64 atoms): 506 to 3,742 s each on 16 vCPUs (AMD EPYC, Intel Xeon).", "the T-matrix, and the Boltzmann equation in phono3py, with no result, 2 runs: 27 to 36 s each on 16 vCPUs (AMD EPYC, Intel Xeon).", "PBEsol relaxation in VASP (64 atoms): 77 s on 16 vCPUs (Intel Xeon).", "PBEsol force constants in VASP (64 atoms): 474 s on 16 vCPUs (Intel Xeon)."]}